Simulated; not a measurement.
{"formula": "Sc2O3", "space_group": "Ia-3", "property": "barrier to an ion's migration", "of": {"ion": "O", "charge": -2, "mechanism": "vacancy", "path": "the easiest"}, "method": {"name": "r²SCAN in a supercell, on paths from nudged elastic bands in the learned potential PET-MAD", "program": "Our DFT code, with UPET 0.3.1 and ASE 3.30 for the paths", "known_error": "For doubly charged ions in crystals without moments we have compared only four barriers with measurements, which plain r²SCAN missed by 0.1 to 0.3 eV, three of them too low."}, "notes": ["The barrier is the least energy, above the lowest form of one isolated vacancy, at which the hops that were found join into an endless path. The energy to make the vacancy, its binding to other defects, and zero-point motion are left out.", "The supercell has 80 atoms and repeats every 9.8 Å, with the crystal's lattice held. The vacancy is made by removing O²⁻, against a uniform background charge, so no polaron goes with it.", "Fixed settings of the search for hops, unless a run says otherwise: BFGS relaxes the defect's forms to 0.015 eV/Å or for 150 steps, whichever comes first. A band starts with 5 to 9 images between its ends, and has springs of 1 eV/Å² and the improved tangent. FIRE moves it to 0.3 eV/Å or for 25 steps, and then, with its top image climbing and looser limits for the others, to 0.04 eV/Å or for 80 steps. A band that passes a resting place is split there. A top image that hasn't settled is then moved on its own, by BFGS. A hop is given up if its ends relax to other places, if over 0.12 eV/Å is left on its top image, or if an atom jumps over 2.2 Å between images. In a larger cell BFGS relaxes each form and saddle to 0.01 eV/Å or for 110 steps, with a saddle kept from moving along its band. Any band still running 120 minutes into the search is stopped, and so is any relaxation at 180 minutes.", "Fixed settings of DFT's correction of a hop: it takes up to 10 quasi-Newton steps, which start from the potential's force constants and move no atom over 0.2 Å. They end once the next is predicted to change the energy by under 0.02 eV, or 0.06 after the last that is allowed, and that change is added. A saddle whose first forces reach 0.15 eV/Å (rms) is also tested by a step off it, if any step is left.", "The remaining notes are on the crystal's structure and ground state.", "The gap in r²SCAN is typically 20 to 30% too narrow, by our tests."], "caution": "Some of these results are doubtful; see the notes after them.", "values": {"barrier_eV": 0.97, "path_crosses_the_crystal": "in all three directions", "hops_calculated_in_DFT": [{"between": "two O sites", "length_Å": 2.73, "saddle_above_the_lowest_form_eV": 0.97}], "neighbours_of_the_moving_ion": {"at_the_limiting_saddle": "2 Sc at 1.92 Å and 4 O at 2.66 to 3.03 Å", "nearest_other_atom_there": "Sc at 2.93 Å", "nearest_Sc_there_had_they_not_moved": "1.64 to 1.75 Å", "nearest_Sc_when_it_is_on_its_lattice_site": "4 at 2.08 to 2.16 Å"}, "by_the_learned_potential_alone": {"barrier_without_size_correction_eV": 1.07, "energies_along_the_limiting_hop_without_size_correction_eV": [0.0, 0.26, 0.78, 1.07, 0.83, 0.31, 0.01], "limiting_hop_bows_by_Å": 0.3}}, "structure": {"cell": {"a": 9.836}, "sites": [["Sc", "8a", 0, 0, 0], ["Sc", "24d", 0.2859, 0, 0.25], ["O", "48e", 0.0955, 0.1415, 0.6312]], "relaxed_in": "r²SCAN", "starting_structure": "a measured one from the Crystallography Open Database"}, "ground_state": {"method": "r²SCAN", "program": "our DFT code", "energy_above_hull_meV_per_atom": 0, "magnetic_order": "none"}, "notes_on_the_results": {"notes": ["The potential's own values and the neighbours at the saddle come from structures that the learned potential PET-MAD relaxed and DFT didn't. The potential was trained on r²SCAN, and has no notion of charge.", "For the vacancy and the saddle, DFT's energy is that of a structure which the potential relaxed and DFT didn't, since DFT's forces on it were already small. The path also needs 1 other kind of hop, with a lower saddle, which this calculation left to the potential.", "The barrier isn't corrected for the strain between the defect and its periodic copies, which is often worth 0.1 eV. The potential's correction, from a cell of 320 atoms (17.0 Å), wasn't applied, since its energies, on structures that it relaxed and DFT didn't, shift there against each other by up to 0.09 eV, which for an anion's vacancy may come from a change of its charge in the potential, and not from strain. By a sum over point charges, the charge's interaction with its copies makes the barrier too high by about 0.5 eV divided by the static permittivity, which wasn't calculated.", "On the potential's vacancy and saddle, r²SCAN found forces of 0.06 eV/Å (rms), so small that the energy to be gained by relaxing was only estimated.", "In the supercell the potential has 1.07 eV for the saddle that limits its own easiest path, and on the same structures, with no atom moved, a second potential, PET-OMat, has 1.09 eV.", "The search follows a limited number of forms and hops, and can miss a lower path. Of 7 candidate hops, 6 were followed to a saddle.", "The remaining notes are on the crystal's structure and ground state.", "Only estimates put some other structures of this formula higher, so one may still be lower. They rest partly on a stored DFT result in ABINIT's r²SCAN, shifted by a fit to the scale of our DFT code's r²SCAN, and partly on a structure that a learned potential relaxed, and DFT didn't."]}, "run_times": {"this_property": ["The learned potential PET-MAD, relaxations and nudged elastic bands for a vacancy's hops (79 atoms, at least 6 paths, minima and saddles relaxed again with 319 atoms): 6.4 min on 16 vCPUs (AMD EPYC).", "The learned potential PET-MAD, finite-difference Hessian to precondition DFT's steps, 2 runs (79 atoms): 70 to 73 s each on 4 vCPUs (AMD EPYC).", "Our DFT code, r²SCAN single point, 2 runs (79 atoms, 1 k-point, charged cell): 14 to 17 s each on 4 vCPUs (AMD EPYC).", "Together these used 1.9 vCPU-hours."]}}